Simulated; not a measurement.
{"formula": "C20H20Cl4I2N4", "space_group": "P-1", "property": "relaxed structure and formation energy", "method": {"name": "r²SCAN+rVV10", "program": "dft", "known_error": "On molecular and organic crystals with hydrogen in our tests, none with a Hubbard U, it put 14 formation energies 0.1 eV per atom below their measured enthalpies, and made volumes 5% too small, on average. Its competing phases and elements may have used any of our builds. Put on one zero, their energies agreed within 0.13 meV per atom in nine of ten, but about one magnetic run in fifty ended in another state."}, "notes": ["The values with spin–orbit coupling rest on a further run, with no atom moved. All the others leave it out.", "The hull is built from a list of measured and predicted phases of these elements, in the same method. Most of those were relaxed by a learned potential and then loosely by DFT, which in a few left the potential's cell as it was.", "The formation energy leaves out zero-point energy, which matters with so much hydrogen.", "The cohesive energy is relative to free atoms, and not to free molecules.", "An organic compound can lie far above the hull and still keep, since its bonds change only over high barriers.", "The groups are judged by their atoms' distances, and leave out bonds to metals.", "A label such as C1 counts that element's sites, in the structure's order.", "The formation energy is relative to graphite, H₂ molecules, N₂ molecules, solid I₂ and Cl₂ molecules.", "Our list of phases has no other structure of this formula, so none was compared.", "In a crystal of molecules, the gap in r²SCAN+rVV10 was typically 35 to 45% narrower than by G₀W₀ in our tests."], "structure": {"cell": {"a": 8.049, "b": 9.145, "c": 9.54, "alpha": 101.8, "beta": 108.59, "gamma": 112.65}, "sites": [["C", "2i", 0.0699, 0.3837, 0.01], ["C", "2i", 0.0619, 0.8813, 0.7142], ["C", "2i", 0.129, 0.3728, 0.528], ["C", "2i", 0.1365, 0.6784, 0.0705], ["C", "2i", 0.1234, 0.8819, 0.4725], ["C", "2i", 0.1676, 0.4676, 0.6825], ["C", "2i", 0.2046, 0.5597, 0.0795], ["C", "2i", 0.2436, 0.4623, 0.4583], ["C", "2i", 0.3094, 0.638, 0.7547], ["C", "2i", 0.3807, 0.6333, 0.541], ["H", "2i", 0.0615, 0.1038, 0.2724], ["H", "2i", 0.0233, 0.8638, 0.354], ["H", "2i", 0.0858, 0.4099, 0.7443], ["H", "2i", 0.1013, 0.8111, 0.7871], ["H", "2i", 0.1917, 0.0072, 0.7605], ["H", "2i", 0.2278, 0.3993, 0.3421], ["H", "2i", 0.2271, 0.8362, 0.4597], ["H", "2i", 0.2103, 0.0181, 0.5441], ["H", "2i", 0.3416, 0.7124, 0.8737], ["H", "2i", 0.4693, 0.7035, 0.4882], ["N", "2i", 0.01, 0.7947, 0.5488], ["N", "2i", 0.4145, 0.7227, 0.6865], ["I", "2i", 0.3412, 0.948, 0.1778], ["Cl", "2i", 0.1633, 0.2433, 0.0241], ["Cl", "2i", 0.4578, 0.6267, 0.1745]], "relaxed_in": "r²SCAN+rVV10", "before_relaxation": {"source": "a measured one from the Crystallography Open Database", "space_group": "P-1", "cell": {"a": 8.168, "b": 9.129, "c": 9.812, "alpha": 103.73, "beta": 107.17, "gamma": 112.18}, "sites": [["C", "2i", 0.0682, 0.3832, 0.0132], ["C", "2i", 0.0832, 0.8915, 0.7134], ["C", "2i", 0.1183, 0.3637, 0.5291], ["C", "2i", 0.1332, 0.6798, 0.0681], ["C", "2i", 0.1438, 0.8878, 0.4771], ["C", "2i", 0.166, 0.459, 0.6849], ["C", "2i", 0.199, 0.5599, 0.0804], ["C", "2i", 0.2313, 0.4497, 0.4621], ["C", "2i", 0.3125, 0.6261, 0.7584], ["C", "2i", 0.3727, 0.6184, 0.5449], ["H", "2i", 0.027, 0.098, 0.2728], ["H", "2i", 0.0579, 0.881, 0.379], ["H", "2i", 0.0967, 0.4072, 0.7379], ["H", "2i", 0.119, 0.825, 0.7697], ["H", "2i", 0.195, 0.0064, 0.7539], ["H", "2i", 0.21, 0.3911, 0.3594], ["H", "2i", 0.218, 0.83, 0.456], ["H", "2i", 0.234, 0.0088, 0.547], ["H", "2i", 0.3424, 0.6869, 0.8631], ["H", "2i", 0.4439, 0.6742, 0.4948], ["N", "2i", 0.0264, 0.8045, 0.5495], ["N", "2i", 0.4176, 0.7104, 0.692], ["I", "2i", 0.3317, 0.9483, 0.1698], ["Cl", "2i", 0.158, 0.2418, 0.032], ["Cl", "2i", 0.4457, 0.6284, 0.1781]]}}, "values": {"formation_energy_eV_per_atom": -0.039, "energy_above_hull_meV_per_atom": 326, "cohesive_energy_eV_per_atom": 4.6, "band_gap_eV": 2.83, "gap_is_direct": false, "least_direct_gap_eV": 2.88, "density_g_per_cm3": 2.08, "volume_Å3_per_atom": 11.39, "magnetic_order": "none", "formation_energy_with_spin_orbit_eV_per_atom": -0.038, "band_gap_with_spin_orbit_eV": 2.84, "least_direct_gap_with_spin_orbit_eV": 2.89, "covalent_groups_of_non_metals_per_formula_unit": {"C6Cl4I2": 1, "C7H10N2": 2}, "dimensions_of_bonding": 0, "is_polar": false, "nearest_neighbours_Å": {"C–H": 1.08, "C–N": 1.34, "C–C": 1.38, "C–Cl": 1.73, "C–I": 2.15}, "neighbours": {"C1 and C7": "2 C at 1.40 Å (121° apart) and 1 Cl at 1.73 Å", "C2 and C5": "3 H at 1.09 to 1.10 Å and 1 N at 1.45 Å", "C3": "1 N at 1.35 Å and 2 C at 1.41 Å", "C4": "2 C at 1.40 Å (118° apart) and 1 I at 2.15 Å", "C6 and C8": "1 H at 1.08 Å and 2 C at 1.38 to 1.41 Å (C–C–C 119°)", "C9 and C10": "1 H at 1.09 Å, 1 N at 1.34 Å and 1 C at 1.38 Å (N–C–C 124°)", "H1, H2, H3, H4, H5, H6, H7, H8, H9 and H10": "1 C at 1.08 to 1.10 Å", "N1": "3 C (1 at 1.35 and 2 at 1.45 Å)", "N2": "2 C at 1.34 Å (117° apart)", "I": "1 C at 2.15 Å", "Cl1 and Cl2": "1 C at 1.73 Å"}, "lowest_mixture_of_other_formulas": [{"formula": "NH4Cl", "space_group": "P-43m", "share_of_atoms": 0.48, "formation_energy_eV_per_atom": -0.706, "structure_is_from": "the Materials Project"}, {"formula": "C", "share_of_atoms": 0.38}, {"formula": "CH4", "space_group": "I-43m", "share_of_atoms": 0.1, "formation_energy_eV_per_atom": -0.258, "structure_is_from": "the Materials Project"}, {"formula": "I2", "share_of_atoms": 0.04}], "energy_above_that_mixture_meV_per_atom": 326}, "measured": ["Measured at 100 K: a = 8.168 Å, b = 9.129 Å, c = 9.812 Å, α = 103.73°, β = 107.17° and γ = 112.18° (Bosch and Bowling, Acta crystallographica. Section C, Structural chemistry, 2024; COD 2312576). The relaxed volume is 4.2% smaller. In the measured cell, the relaxed fractional coordinates put every atom but H within 0.17 Å of its measured place, and every H within 0.31 Å. A measured place of H is often rough, above all where it was found with X-rays, which hardly see H and put it too near the atom that it is bonded to."], "notes_on_the_results": {"notes": ["DFT reaches this structure both by itself and after a learned potential has taken the relaxation's first steps. No distortion of lower symmetry was looked for, except any that an order of spins or orbitals brings, so the crystal may be unstable against one.", "The strongest bonds, judged by their lengths, form separate C₇H₁₀N₂ and C₆I₂Cl₄ groups, and the shortest contact between those is H–H at 2.42 Å. That joins two of one kind of part, and not parts of different kinds. Between atoms other than H it is N–I at 2.61 Å.", "No moments survive from a start with parallel spins.", "The band gap is indirect, from the zone-boundary point k = (0, 0.5, −0.5) to the zone-boundary point k = (0.5, 0, 0). The least direct gap lies at a point near k = (0.23, 0.07, −0.37). Here k is in the reciprocal axes of the conventional cell."]}, "run_times": {"relaxation_and_ground_state": ["The learned potential PET-MAD, first guess at the structure, which DFT may not use (50 atoms): 28 s on 4 vCPUs (Intel Xeon).", "r²SCAN+rVV10 single point, 3 runs (50 atoms): from 12 s (12 k-points) to 23 s (3×3×3 k-mesh, spin-polarised) on 16 vCPUs (Intel Xeon), summing to 58 s.", "r²SCAN+rVV10 relaxation, 4 runs (50 atoms): from 16 s (3×3×3 k-mesh, 2 steps) to 79 s (3×3×3 k-mesh, 16 steps) on 16 vCPUs (Intel Xeon), summing to 2.5 min.", "r²SCAN+rVV10 single point with band energies, 3 runs (50 atoms, 3×3×3 k-mesh): from 19 s (bands at 15 k-points) to 46 s (bands at 75 k-points) on 16 vCPUs (Intel Xeon), summing to 1.9 min.", "r²SCAN+rVV10+SOC single point with band energies (50 atoms, 12 k-points, bands at 13 k-points): 24 s on 16 vCPUs (Intel Xeon).", "Together these used 93 vCPU-minutes."]}}